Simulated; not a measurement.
{"formula": "Ir2PdAl3", "space_group": "P4/mmm", "property": "electric field gradients and quadrupole couplings", "method": {"name": "r²SCAN", "program": "our DFT code", "known_error": "These runs use's own PAW data, which differ from the ground state's."}, "notes": ["The gradients are for atoms at rest. Vzz is the tensor's principal value of largest size. A coupling is the size of eQVzz/h, for the isotope's tabulated quadrupole moment Q (Stone, IAEA, INDC(NDS)-0833, 2021). A site's number counts its element's sites in the structure's order.", "Spin–orbit coupling is left out, which can move the gradients at and beside Ir. In our tests it moved some heavy elements' by next to nothing, and Bi's in Bi₂Se₃ by over half."], "caution": "Some of these results are doubtful; see the notes after them.", "structure": {"cell": {"a": 2.926, "c": 9.625}, "sites": [["Ir", "2g", 0, 0, 0.337], ["Pd", "1a", 0, 0, 0], ["Al", "1d", 0.5, 0.5, 0.5], ["Al", "2h", 0.5, 0.5, 0.1744]], "relaxed_in": "r²SCAN", "starting_structure": "a calculated one from the Alexandria database"}, "values": {"sites": {"Ir": {"Vzz_1e21_V_per_m2": 10.0, "asymmetry": 0.0, "Vzz_axis": "along c", "isotope": "191Ir", "quadrupole_coupling_size_MHz": 198, "highest_NQR_line_MHz": 99.1}, "Pd": {"Vzz_1e21_V_per_m2": 1.8, "asymmetry": 0.0, "isotope": "105Pd", "quadrupole_coupling_size_MHz": 28.7, "highest_NQR_line_MHz": 8.61}, "Al1": {"Vzz_1e21_V_per_m2": -0.09, "asymmetry": 0.0, "isotope": "27Al", "quadrupole_coupling_size_MHz": 0.304, "highest_NQR_line_MHz": 0.091}, "Al2": {"Vzz_1e21_V_per_m2": -0.3, "asymmetry": 0.0, "isotope": "27Al", "quadrupole_coupling_size_MHz": 1.08, "highest_NQR_line_MHz": 0.323}}}, "ground_state": {"method": "r²SCAN", "program": "our DFT code", "energy_above_hull_meV_per_atom": 14, "magnetic_order": "none"}, "notes_on_the_results": {"notes": ["By Löwdin's projections in our DFT code, Ir's d orbitals hold 8.20 electrons, and dxy + dx²−y² − (dxz + dyz)/2 − dz² is −0.10, with z along the axis of Vzz. These counts move charge from anions to cations, so they compare only between sites with like neighbours, and to about 0.03 electron. A positive imbalance makes Vzz more positive, but uneven p orbitals, which aren't counted, often outweigh it.", "The gradient at Pd is what is left of large parts that cancel. In our repeats of gradients over 0.3 × 10²¹ V/m² that passed our other checks, our DFT code's and VASP's sizes differed by over a quarter at 3 of 36 sites of Pd.", "The gradient at Ir is less sure than the known error says.", "At Pd, Al1 and Al2, a coarser mesh of k-points may change the gradient by up to a quarter, or by 0.04 × 10²¹ V/m² where it is small."]}, "run_times": {"this_property": ["Our DFT code, r²SCAN single point with electric field gradients (6 atoms, 4,704 k-points): 23 s on 4 vCPUs (Intel Xeon).", "Our DFT code, r²SCAN single point with electric field gradients on a coarser k-mesh as a check (6 atoms, 2,250 k-points): 23 s on 4 vCPUs (Intel Xeon).", "Our DFT code, r²SCAN single point (6 atoms, 1,152 k-points): 12 s on 4 vCPUs (AMD EPYC).", "Together these used 3.9 vCPU-minutes."]}}